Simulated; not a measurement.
{"step": "CH3CH* → CH3* + CH*", "face": "RhAl(110)", "about": "Part of a network of reactions for the thermal atomic layer deposition of RhAl on itself. The slab was cut from the crystal at rev-vdW-DF2's lattice (a = 2.990 Å), and is 6.4 Å thick, with its lowest 50% of atoms held and Al and Rh outermost. In rev-vdW-DF2 it had the lowest surface energy of 8 endings of 5 low-index faces that aren't polar, each in its smallest cell, at chemical potentials midway between those of the film's equilibria with its two neighbouring solids. In rev-vdW-DF2's tests of this slab with Cl, CO and an adatom, a finer k-mesh than the energies' moved an energy of adsorption by up to 0.04 eV (2.3%), a wider cell (where the site was the same) by 0.009 eV (0.5%), and more held layers by 0.06 eV (3.7%), where the percentages are of those energies' mean size.", "method": "Plane-wave PAW DFT in our DFT code. rev-vdW-DF2 made the structures and vibrations, from starts that learned potentials proposed, and r²SCAN+rVV10, optB88-vdW and RPBE are single points on those structures. optB88-vdW is close kin to rev-vdW-DF2, so their agreement shows little, and RPBE has no dispersion, so it binds large fragments too weakly. A star marks what is adsorbed. Each fragment is alone in its cell on a clean face, where a film that grows is crowded and rough. Energies are electronic, with no zero-point energy unless they say so. The slab is Al32Rh32, with its lowest 32 atoms held, in a cell of 1.01 nm² by 22.5 Å, with a dipole correction. Its k-mesh is 2×2 shifted for structures and 3×3 for energies, which are extrapolated from a Gaussian smearing of 0.2 eV. Each energy had a search for lower electronic states. rev-vdW-DF2's also tested for a magnet, and the other methods have spin only where it found one. Wavenumbers are with the slab held still, so by the reduced mass the stretch of a bond to one of its atoms is too low, by up to about half where that atom is much the lighter. Reactants and products are each at their lowest found, and apart, from runs that aren't among those timed here. Atoms count as bonded within 1.22 times the sum of their covalent radii plus 0.1 Å, and hollows of different stacking aren't told apart.", "search": "The learned potential PET-MAD began 18 scans and 40 guesses with the bonds half made, and refined the lowest, which it also tried at 24 other places. Another learned potential climbed from 32 copies of the lowest tops. DFT tried 3 of the lowest paths, and a lower one may exist. Moves between sites and conformers are taken to be faster than the step. One calculator jumped between all these structures, which is the likely cause of any warning on its trajectory's energy.", "known_errors": ["Against 15 barriers of small molecules on Ru, Rh, Ir and NiAl, derived from measurements (three are those of functionals that match molecular beams, one of them RPBE), the mean absolute error was 0.41 eV (46% of the mean size) in rev-vdW-DF2, 0.50 (55%) in r²SCAN+rVV10, 0.35 (39%) in optB88-vdW and 0.16 (18%) in RPBE. On average rev-vdW-DF2 put the 7 from the gas 0.56 eV (77%) too low, the 5 splittings on the surface 0.29 eV (31%) too low and the 3 recombinations 0.28 eV (22%) too high. In rev-vdW-DF2, 29 differences between them of over 0.2 eV (0.87 on average) were 58% off, and 86% had the right sign. So rev-vdW-DF2 missed our pass mark (0.2 eV and 25%, with differences under 50% off and 85% right in sign). RPBE met it. Trends between faces are barely tested. No measured case had a halogen, a precursor or a large ligand, or was on Mo or a silicide.", "A random 162 steps were searched again on PET-MAD alone, about three times as hard and from another seed. In rev-vdW-DF2 its top was over 0.1 eV lower (about 14% of a typical barrier) in 24, and that much higher in 11. Only 10 of the lower ones were converged saddles that lead to the products, and those were at most 0.5 eV lower.", "As a test of the program alone, VASP made r²SCAN+rVV10 single points on the same structures for 1099 steps of smaller fragments without spin. Its barriers differed from our DFT code's by a mean 0.004 eV (0.6% of their mean size), and by at most 0.03."], "outcome": "The top is a saddle that was converged on DFT's forces, with a negative curvature along its mode. DFT relaxations from its two sides gave the structures before and after it. Those could stop at 0.05 eV/Å, so either may be a shelf and no true minimum.", "top_above_the_reactants_eV": {"rev-vdW-DF2": 1.35, "r²SCAN+rVV10": 1.43, "optB88-vdW": 1.31, "RPBE": 1.37, "range": "0.12 eV, 9% of their mean size (0.12 eV without RPBE)"}, "reaction_energy_eV": {"rev-vdW-DF2": 0.44, "r²SCAN+rVV10": 0.28, "optB88-vdW": 0.42, "RPBE": 0.64, "range": "0.36 eV, 81% of their mean size (0.16 eV without RPBE)", "signs": "agree"}, "rates": {"about": "By transition-state theory, at kT/h over the highest in free energy of the top and the two sides, with no tunnelling, diffusion or count of equivalent paths. Where two fragments meet, a constant is per site, and is to be multiplied by both coverages. The adsorbate's atoms vibrate harmonically on a rigid slab, with imaginary modes and those under 50 cm⁻¹ raised to that, which understates the entropy of what is loosely bound.", "°C": [200, 300, 400], "forward": {"rev-vdW-DF2_zero_point_change_to_the_top_eV": -0.08, "rev-vdW-DF2_prefactor_over_the_top_at_300_°C_per_s": "7.3e+12", "log10_rate_constant_per_s": {"rev-vdW-DF2": [-0.8, 1.7, 3.4], "r²SCAN+rVV10": [-1.6, 1.0, 2.8], "optB88-vdW": [-0.3, 2.1, 3.8], "RPBE": [-1.0, 1.5, 3.3], "range": [1.3, 1.1, 1.0], "range_without_RPBE": [1.3, 1.1, 1.0]}}, "backward": {"rev-vdW-DF2_zero_point_change_to_the_top_eV": 0.03, "rev-vdW-DF2_prefactor_over_the_top_at_300_°C_per_s": "8.8e+12", "log10_rate_constant_per_s": {"rev-vdW-DF2": [2.9, 4.6, 5.9], "r²SCAN+rVV10": [0.3, 2.5, 4.1], "optB88-vdW": [3.1, 4.8, 6.0], "RPBE": [4.7, 6.2, 7.2], "range": [4.4, 3.7, 3.1], "range_without_RPBE": [2.8, 2.3, 1.9]}}}, "in_rev-vdW-DF2": {"apart": {"CH3CH*": "C to 1 Al and 2 Rh; H to 1 Al", "CH3*": "C to 1 Al and 2 Rh", "CH*": "C to 2 Al and 2 Rh"}, "along_the_path": {"before": {"eV_against_the_top_on_the_structures_mesh": -1.21, "parting_C1–C3_Å": 1.52, "bonded": "C to 1 Al and 2 Rh"}, "top": {"eV_against_the_top_on_the_structures_mesh": 0.0, "parting_C1–C3_Å": 2.25, "bonded": "C to 1 Al and 2 Rh; C to 1 Al"}, "after": {"eV_against_the_top_on_the_structures_mesh": -0.26, "parting_C1–C3_Å": 3.0, "bonded": "C to 1 Al and 2 Rh; C to 1 Al"}}, "at_the_top": {"bonds_to_the_slab_Å": {"C1–Rh(s)": [2.04, 2.04], "C1–Al(s)": [2.08], "C3–Al(s)": [2.17]}, "own_bonds_Å": {"C1–H2": 1.09, "C3–H4": 1.1, "C3–H5": 1.09, "C3–H6": 1.09}, "bader_charge_e": -0.95, "bader_charges_e": {"C1": -0.66, "H2": 0.08, "C3": -0.44, "H4": 0.03, "H5": 0.02, "H6": 0.02}, "work_function_eV": {"clean": 5.05, "with_it": 4.74}, "d_band_centre_of_the_bonded_atoms_when_clean_eV": -1.61, "largest_move_of_a_slab_atom_Å": 0.4, "wavenumbers_cm-1": "327i 116 158 238 339 384 481 669 683 718 953 1108 1384 1388 2935 3028 3045 3082", "structure_Å": "C1 0.00 0.00 1.30; H2 -0.34 0.24 2.31; C3 1.53 -1.08 2.54; H4 2.43 -1.72 2.51; H5 1.77 -0.14 3.04; H6 0.72 -1.63 3.04; Al(s) 1.52 -1.08 0.36; Rh(s) -1.19 -0.88 -0.10; Rh(s) 0.43 1.41 -0.10"}}, "run_times": ["a search for a fragment's poses with the learned potential PET-MAD (70 atoms): 110 s on 16 vCPUs (AMD EPYC).", "a search for a step's saddles with the learned potential PET-MAD (70 atoms): 557 s on 16 vCPUs (AMD EPYC).", "rev-vdW-DF2 search for a saddle and its ends in our DFT code, with the learned potential PET-MAD choosing the steps (70 atoms): 388 s on 16 vCPUs (AMD EPYC).", "rev-vdW-DF2 relaxation of a slab in our DFT code (64 atoms): 21 s on 16 vCPUs (AMD EPYC).", "rev-vdW-DF2 single point on a slab in our DFT code, with a search for lower electronic states, 3 runs (64 to 70 atoms): 12 to 155 s each on 16 vCPUs (AMD EPYC).", "r²SCAN+rVV10 single point on a slab in our DFT code, with a search for lower electronic states, 2 runs (64 to 70 atoms): 55 to 94 s each on 16 vCPUs (AMD EPYC).", "optB88-vdW single point on a slab in our DFT code, with a search for lower electronic states, 2 runs (64 to 70 atoms): 19 to 51 s each on 16 vCPUs (AMD EPYC).", "RPBE single point on a slab in our DFT code, with a search for lower electronic states, 2 runs (64 to 70 atoms): 16 to 87 s each on 16 vCPUs (AMD EPYC, Intel Xeon).", "searches for saddles and their ends with a learned potential, and not DFT (70 atoms): 16 s on one shared H100.", "rev-vdW-DF2 force constants of an adsorbate by finite differences in our DFT code (70 atoms): 284 s on 16 vCPUs (AMD EPYC)."]}